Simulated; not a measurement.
{"formula": "MgZnO2", "space_group": "R-3m", "property": "point defect", "of": {"defect": "Li on Zn's site"}, "method": {"name": "DD-RSH-CAM supercell at one k-point, with the atoms held where r²SCAN left them after a search in PBEsol, and corrected for its size", "program": "VASP 6.6.1, with our DFT code for the band gap and the permittivities, and pydefect 0.10.1 for the correction", "known_error": "Four deep acceptors' levels were 0.4 to 1.2 eV deeper than measured."}, "notes": ["Charges from +1 to −1 were calculated, in a supercell of 80 atoms whose images lie 9.9 Å apart. There, at one mean-value k-point, away from Γ, VASP relaxed nine defect structures with PBEsol, and then, with r²SCAN, the best at each charge that the defect held. A relaxation stops, often at its first step in the second functional, once it is predicted to gain under 4 meV more in the first or 8 meV in the second, and that gain is counted. One that runs out of steps may have up to 50 meV left. The size correction (after Kumagai and Oba) uses a static permittivity of 14.0 to 16.5 by axis.", "This Li has no valence electron left to give once the defect's charge is −1, so at +1 the further holes are on the host's atoms. Only the nearest neighbours are listed, so longer bonds may be left out.", "In our tests on nine oxides of Zn, Cd or main-group metals, DD-RSH-CAM's gap was always wider than the measured one, by 0.7 eV on average. So this gap may be too wide, and levels may lie nearer one edge or both than is given.", "The remaining notes are on the crystal's structure and ground state.", "The gap in r²SCAN is typically 20 to 30% too narrow, by our tests."], "caution": "Some of these results are doubtful; see the notes after them.", "structure": {"cell": {"a": 3.001, "c": 14.626}, "sites": [["Mg", "3a", 0, 0, 0], ["Zn", "3b", 0, 0, 0.5], ["O", "6c", 0, 0, 0.2523]], "relaxed_in": "r²SCAN", "starting_structure": "a calculated one from the Alexandria database"}, "values": {"host_band_gap_eV": 6.05, "stable_charges": [1, -1], "further_charges_may_be_stable": true, "transition_levels": [{"charges": "+1/-1", "above_valence_band_eV": 1.12, "below_conduction_band_eV": 4.93}]}, "ground_state": {"method": "r²SCAN", "program": "our DFT code", "energy_above_hull_meV_per_atom": 50, "magnetic_order": "none"}, "notes_on_the_results": {"notes": ["VASP then ran DD-RSH-CAM on three of the defect's structures and on the perfect cell, with the atoms held. Those are the states that were stable in r²SCAN or might become so, and the hybrid hasn't tested any other charge. The valence-band top is the perfect cell's highest level, moved by r²SCAN's step from its k-point to the true top, and the gap of 6.0 eV is DD-RSH-CAM's by our DFT code. DD-RSH-CAM's share of exact exchange falls from 100% at short range to 27% at long range, which is the inverse of the crystal's electronic permittivity, and is half way between at 0.3 Å.", "As the Fermi level rises through the gap, the defect's charge goes from +1 to −1. (+1/−1) lies 1.12 eV above the valence-band top and 4.93 eV below the conduction-band bottom. It takes more than one electron at once (negative U), and there the charge 0 lies 0.27 eV higher.", "Counting from the valence-band top, the study from r²SCAN's energies, in HSE06's gap of 4.5 eV, has (0/−1) at 0.78 eV. That puts (0/−1) 3.69 eV below HSE06's conduction-band bottom. That study's energy at a charge of 0 isn't plain r²SCAN's, whose self-interaction tends to spread a carrier. The trapped hole's energy is taken from its orbital, as calculated in the same structure without that carrier.", "At a charge of −1, it has 6 O at 2.18 Å, where Zn had 6 O at 2.14 Å. At a charge of +1, it has 6 O at 1.92 to 2.26 Å, where Zn had 6 O at 2.14 Å, and lies 0.3 Å off the site, and 2 O atoms have moved 0.7 Å towards the defect's site, and two O have formed a bond of 1.58 Å.", "At a charge of +1, DD-RSH-CAM leaves a force of 1.4 eV/Å, net of any in the perfect cell, on an atom, so that state might gain up to some tenths of an eV by relaxing. With self-interaction taken out, the study in r²SCAN traps a hole 0.78 eV from the valence-band top, at a charge of 0. Methods can differ by half an eV or more on such a carrier, even on one structure.", "No starting structure put a second hole into the first one's distortion, so a state with two may lie lower than any here, which would deepen its level or add one."]}, "run_times": {"this_property": ["Our DFT code, r²SCAN DFPT permittivity and Born charges with their ground state (4 atoms, 256 k-points, further k-points of its own for the field's response): 11 s on 4 vCPUs (AMD EPYC).", "Our DFT code, RPA@r²SCAN dielectric matrix at one q-point with its ground state (4 atoms, 16 k-points, 341 empty bands, 150 eV screening cutoff): 3 s on 4 vCPUs (AMD EPYC).", "Our DFT code, DD-RSH-CAM single point (4 atoms, 196 k-points): 8 s on 16 vCPUs (AMD EPYC).", "Our DFT code, DD-RSH-CAM's screened stand-in single point with band energies (4 atoms, 196 k-points, bands at 2 k-points): 15 s on 16 vCPUs (AMD EPYC).", "Our DFT code, r²SCAN single point (4 atoms, 256 k-points): 5 s on 4 vCPUs (AMD EPYC).", "Our DFT code, HSE06 single point with band energies (4 atoms, 196 k-points, bands at 2 k-points): 9 s on 16 vCPUs (AMD EPYC).", "Our DFT code, r²SCAN single point with band energies (4 atoms, 500 k-points, bands at 4 k-points): 3 s on 4 vCPUs (AMD EPYC).", "Our DFT code, r²SCAN DFPT Γ-point phonons, permittivity and Born charges with their ground state (4 atoms, 256 k-points, further k-points of its own for the field's response): 10 s on 4 vCPUs (AMD EPYC).", "pydefect, finite-size charge corrections, 14 runs: 2 to 4 s each on 4 vCPUs (Intel Xeon), summing to 30 s.", "Its runs, timed or not, include those on the perfect crystal, and the semilocal search for the defect's structures."]}}